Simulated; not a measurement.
{"formula": "BiRhTe", "space_group": "Pmn2_1", "property": "relaxed structure and formation energy", "method": {"name": "r²SCAN", "program": "dft", "known_error": "On compounds other than oxides and halides in our tests, it missed measured formation enthalpies by 0.06 eV per atom and volumes by 1.6% on average. Its competing phases and elements may have used one too. Put on one zero, their energies agreed within 0.13 meV per atom in nine of ten, but about one magnetic run in fifty ended in another state."}, "notes": ["A learned potential took the relaxation's first steps, and DFT finished it. No distortion of lower symmetry was looked for, except any that an order of spins or orbitals brings, so the crystal may be unstable against one.", "The values with spin–orbit coupling rest on a further run, with no atom moved. All the others leave it out. In our tests on four compounds of Pb, formation energies lay 0.12 eV per atom below measured enthalpies on average without the coupling, and 0.03 below with it.", "The hull is built from a list of measured and predicted phases of these elements, in the same method. Most of those were relaxed by a learned potential and then loosely by DFT, which in a few left the potential's cell as it was.", "In our tests the cohesive energies of 22 transition metals missed by 0.4 eV per atom on average, and a compound carries its elements' errors in proportion.", "Without spin–orbit coupling, which lowers free atoms of Tl, Pb, Bi and Po, the cohesive energy is too high.", "The states at the Fermi level are averaged over about 0.1 eV.", "The formation energy is relative to rhombohedral Bi, fcc Rh and trigonal Te."], "values": {"formation_energy_eV_per_atom": -0.418, "energy_above_hull_meV_per_atom": 0, "cohesive_energy_eV_per_atom": 3.75, "band_gap_eV": 0.0, "states_at_fermi_level_per_eV_per_atom": 0.22, "unenhanced_sommerfeld_coefficient_mJ_per_K2_per_mol_of_atoms": 0.52, "density_g_per_cm3": 9.93, "volume_Å3_per_atom": 24.5, "magnetic_order": "none", "formation_energy_with_spin_orbit_eV_per_atom": -0.38, "band_gap_with_spin_orbit_eV": 0.0, "states_at_fermi_level_with_spin_orbit_per_eV_per_atom": 0.23, "dimensions_of_bonding": 3, "is_polar": true, "nearest_neighbours_Å": {"Rh–Te": 2.64, "Bi–Rh": 2.71}, "neighbours": {"Bi": "3 Rh (1 at 2.71 and 2 at 2.73 Å) and 1 Te at 2.99 Å [3 more Te at 3.58 to 3.67 Å]", "Rh": "3 Te (1 at 2.64 and 2 at 2.69 Å) and 3 Bi (1 at 2.71 and 2 at 2.73 Å)", "Te": "3 Rh (1 at 2.64 and 2 at 2.69 Å) and 1 Bi at 2.99 Å [TeRh₃Bi tetrahedron, angles 98 to 122°]"}, "shortest_distances_of_other_pairs_Å": {"Bi–Bi": 3.87}, "lowest_mixture_of_other_formulas": [{"formula": "BiRh3Te5", "space_group": "P2/m", "share_of_atoms": 0.6, "formation_energy_eV_per_atom": -0.431, "structure_is_by_analogy": true}, {"formula": "RhBi2", "space_group": "P2_1/c", "share_of_atoms": 0.4, "formation_energy_eV_per_atom": -0.22, "structure_is_from": "the Materials Project"}], "energy_above_that_mixture_meV_per_atom": -71}, "measured": ["Measured on RhBiTe (pyrite type): density 10.61 g/cm³ (298 K, X-ray density)."], "structure": {"cell": {"a": 4.072, "b": 5.495, "c": 6.571}, "sites": [["Bi", "2a", 0, 0.0242, 0], ["Rh", "2a", 0, 0.2626, 0.3609], ["Te", "2a", 0, 0.4606, 0.727]], "relaxed_in": "r²SCAN", "before_relaxation": {"source": "a calculated one from the Alexandria database", "space_group": "Pmn2_1", "cell": {"a": 4.101, "b": 5.525, "c": 6.611}, "sites": [["Bi", "2a", 0, 0.0234, 0], ["Rh", "2a", 0, 0.2643, 0.3606], ["Te", "2a", 0, 0.4616, 0.7264]]}}, "notes_on_the_results": {"notes": ["Through its 3 Te, Rh shares corners with 6 Rh (Rh–Te–Rh 98 to 122°). That count leaves out Bi.", "Another structure of this formula, one from the Materials Project in space group P2_13, lies 2 meV per atom below the crystal, which counts as a tie, and its volume is about 4% smaller.", "No lower state came from starting with parallel spins.", "Its electrons could fill whole bands, but these overlap the next by at least 1.07 eV."]}, "run_times": {"relaxation_and_ground_state": ["The learned potential PET-MAD, first guess at the structure, which DFT may not use (6 atoms): 12 s on 4 vCPUs (AMD EPYC).", "r²SCAN single point, 5 runs (6 atoms): from 13 s (224 k-points, light settings) to 26 s (224 k-points, spin-polarised, light settings) on 4 vCPUs (AMD EPYC), summing to 98 s.", "r²SCAN relaxation (6 atoms, 280 k-points, 6 steps): 33 s on 4 vCPUs (AMD EPYC).", "r²SCAN single point with band energies (6 atoms, 280 k-points, bands at 270 k-points): 13 s on 16 vCPUs (AMD EPYC).", "r²SCAN single point with density of states (6 atoms, 180 k-points, 1,440-point k-mesh for the density of states): 21 s on 4 vCPUs (AMD EPYC).", "r²SCAN+SOC single point with density of states (6 atoms, 180 k-points, 1,440-point k-mesh for the density of states): 41 s on 16 vCPUs (AMD EPYC).", "Together these used 25 vCPU-minutes."]}}